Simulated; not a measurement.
{"formula": "ZrCuZn11", "space_group": "C2/m", "property": "optical response and colour of a metal", "method": {"name": "r²SCAN", "program": "dft", "known_error": "In our tests on 21 metals, its reflectance near 633 nm missed the measured one by 4 percentage points in the median, but by 19 to 28 in copper, TiN and AuAl₂, and in an earlier test by 38 in VN."}, "notes": ["The spectrum is that of independent particles, without local fields or spin–orbit coupling. The free electrons' damping isn't calculated, but taken as 0.1 eV. The transitions between bands are smeared by 0.1 eV, and their lifetimes, which would smooth peaks and dips, are left out.", "A reflectance is a flat surface's at normal incidence, and the colour is that of its mirror reflection in daylight. They and ε are means over polarisations. The film is free-standing and has that mean ε, and the sunlight is AM1.5G. The sphere is far smaller than the wavelength, and a value for a range is a mean over photon energy. The dip is the lowest clear local minimum from 390 to 750 nm, and its place is only rough.", "The lowest plasmon is taken as the first energy at which ε₁ rises through zero with an ε₂ under 2, or under 5 if that zero is sharp. The strongest peak of energy loss can lie far higher. Over 8 eV ε₁ often grazes zero, so the plasmon can be many eV wide, and another zero could have counted. Its energy hasn't been tested against measurement."], "structure": {"cell": {"a": 5.031, "b": 12.16, "c": 6.576, "beta": 112.31}, "sites": [["Zr", "2a", 0, 0, 0], ["Cu", "2d", 0, 0.5, 0.5], ["Zn", "2c", 0, 0, 0.5], ["Zn", "4e", 0.25, 0.25, 0], ["Zn", "8j", 0.1037, 0.3944, 0.2148], ["Zn", "8j", 0.1854, 0.1734, 0.3539]], "relaxed_in": "r²SCAN", "starting_structure": "a calculated one from the Alexandria database"}, "values": {"unscreened_plasma_energy_of_free_electrons_eV": 5.15, "least_unscreened_plasma_energy_over_polarisations_eV": 4.34, "polarisation_of_plasmon_and_onset": "in the direction in which the crystal conducts best", "lowest_plasmon_eV": 13.2, "interband_onset_eV": null, "reflectance_percent": {"450 nm": 57, "550 nm": 53, "633 nm": 57, "650 nm": 57}, "permittivity_at_633_nm": {"ε1": -0.01, "ε2": 23}, "dip_in_reflectance": {"wavelength_nm": 530, "reflectance_percent": 53}, "interband_ε2": {"0.5 eV": 73, "0.75 eV": 53, "1 eV": 39, "1.25 eV": 28, "1.5 eV": 25, "2 eV": 22, "3 eV": 27, "5 eV": 5.9}, "plasmonic_quality_−ε1/ε2_at_633_nm": 0.0, "colour_CIELAB": {"L*": 79, "a*": 4, "b*": -3, "C*": 5}, "sunlight_absorbed_by_an_opaque_piece_percent": 37, "daylight_through_a_10_nm_film_percent": 20, "width_of_hyperbolic_range_eV": 0.0, "absorption_of_a_small_sphere_in_water_um2_per_um3": {"400 to 700 nm": 10, "700 to 1350 nm": 4.7}, "mean_interband_ε2_from_800_to_2500_nm": 41}, "ground_state": {"method": "r²SCAN", "program": "dft", "energy_above_hull_meV_per_atom": 0, "magnetic_order": "none"}, "notes_on_the_results": {"notes": ["The free electrons' plasma energy is 5.15 eV (6.4 along a, 4.4 perpendicular to the ab plane and 4.3 along b). The plasmon is given for light polarised in the direction in which the crystal conducts best. That polarisation's ε₁ first rises through zero at 2.37 eV, but with an ε₂ of 17 that is too damped to count as a plasmon. The lowest zero that is sharp, or has little loss, is the plasmon at 13.20 eV.", "Up to 8 eV, the mean ε₂ of the transitions between bands has a local peak of 27 at 2.8 eV. For light polarised in the direction in which the crystal conducts best, the ε₂ of the transitions between bands is already over 1 at 0.3 eV, the lowest energy that is looked at, so no onset is given. A clear window, in which it stays under 1 just above the plasmon, is looked for only where the plasmon lies under 5 eV.", "At 633 nm, by axis, ε is −7.1 + 22i at 4° from a, 3.4 + 24i nearly perpendicular to the ab plane and 3.7 + 23i along b. Depending on the polarisation, the reflectance runs from 53 to 62%, a contrast of 8 points by the unrounded values.", "The absorption of a small sphere of it in water has no strong, clear peak between 0.5 and 5 eV, but rises to 54 μm² per μm³ by 5 eV. The sphere's plasmon needs ε₁ near −3.5 and a small ε₂.", "From 1.35 eV to 2.37 eV, ε₁ is negative for one polarisation and positive for another, and that is the widest of several such stretches. But to count as hyperbolic it has to be larger in size than ε₂ in both, and no such range is 0.05 eV wide. Within that stretch it comes nearest at 2.16 eV, where ε is −5.4 + 17i at 5° from a and 7.0 + 23i along b."]}, "run_times": {"this_property": ["r²SCAN single point with independent-particle optics (13 atoms, 375 k-points, 147 bands, k·p interpolation between the k-points): 88 s on 16 vCPUs (AMD EPYC)."]}}